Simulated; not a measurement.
{"formula": "Ba16Rh3Au5", "space_group": "Cm", "property": "electric field gradients and quadrupole couplings", "method": {"name": "r²SCAN", "program": "dft", "known_error": "These runs use's own PAW data, which differ from the ground state's."}, "notes": ["The gradients are for atoms at rest. Vzz is the tensor's principal value of largest size. A coupling is the size of eQVzz/h, for the isotope's tabulated quadrupole moment Q (Stone, IAEA, INDC(NDS)-0833, 2021). A site's number counts its element's sites in the structure's order.", "Spin–orbit coupling is left out, which can move the gradients at and beside Au. In our tests it moved some heavy elements' by next to nothing, and Bi's in Bi₂Se₃ by over half."], "caution": "Some of these results are doubtful; see the notes after them.", "values": {"sites": {"Ba1": {"Vzz_1e21_V_per_m2": -1.84, "asymmetry": 0.64, "isotope": "137Ba", "quadrupole_coupling_size_MHz": 10.5, "highest_NQR_line_MHz": 5.6}, "Ba2": {"Vzz_1e21_V_per_m2": 1.2, "asymmetry": 0.67, "isotope": "137Ba", "quadrupole_coupling_size_MHz": 6.84, "highest_NQR_line_MHz": 3.67}, "Ba3": {"Vzz_1e21_V_per_m2": 4.66, "asymmetry": 0.49, "isotope": "137Ba", "quadrupole_coupling_size_MHz": 26.6, "highest_NQR_line_MHz": 13.8}, "Ba4": {"Vzz_1e21_V_per_m2": -1.22, "asymmetry": 0.7, "isotope": "137Ba", "quadrupole_coupling_size_MHz": 6.97, "highest_NQR_line_MHz": 3.76}, "Ba5": {"Vzz_1e21_V_per_m2": -0.95, "asymmetry": 0.86, "isotope": "137Ba", "quadrupole_coupling_size_MHz": 5.45, "highest_NQR_line_MHz": 3.04}, "Ba6": {"Vzz_1e21_V_per_m2": 1.49, "asymmetry": 0.46, "isotope": "137Ba", "quadrupole_coupling_size_MHz": 8.51, "highest_NQR_line_MHz": 4.4}, "Ba7": {"Vzz_1e21_V_per_m2": -1.48, "asymmetry": 0.77, "isotope": "137Ba", "quadrupole_coupling_size_MHz": 8.45, "highest_NQR_line_MHz": 4.62}, "Ba8": {"Vzz_1e21_V_per_m2": -6.03, "asymmetry": 0.52, "isotope": "137Ba", "quadrupole_coupling_size_MHz": 34.4, "highest_NQR_line_MHz": 18.0}, "Ba9": {"Vzz_1e21_V_per_m2": -5.01, "asymmetry": 0.97, "isotope": "137Ba", "quadrupole_coupling_size_MHz": 28.6, "highest_NQR_line_MHz": 16.4}, "Ba10": {"Vzz_1e21_V_per_m2": -1.17, "asymmetry": 0.98, "isotope": "137Ba", "quadrupole_coupling_size_MHz": 6.7, "highest_NQR_line_MHz": 3.85}, "Ba11": {"Vzz_1e21_V_per_m2": -0.8, "asymmetry": 0.8, "isotope": "137Ba", "quadrupole_coupling_size_MHz": 4.54, "highest_NQR_line_MHz": 2.5}, "Ba12": {"Vzz_1e21_V_per_m2": -4.07, "asymmetry": 0.98, "isotope": "137Ba", "quadrupole_coupling_size_MHz": 23.2, "highest_NQR_line_MHz": 13.3}, "Rh1": {"Vzz_1e21_V_per_m2": 1.03, "asymmetry": 0.03}, "Rh2": {"Vzz_1e21_V_per_m2": -2.86, "asymmetry": 0.47}, "Au1": {"Vzz_1e21_V_per_m2": -4.19, "asymmetry": 0.09, "Vzz_axis": "along c", "isotope": "197Au", "quadrupole_coupling_size_MHz": 55.4, "highest_NQR_line_MHz": 27.8}, "Au2": {"Vzz_1e21_V_per_m2": -0.66, "asymmetry": 0.28, "Vzz_axis": "at 43° to its shortest bond (to Ba)", "isotope": "197Au", "quadrupole_coupling_size_MHz": 8.76, "highest_NQR_line_MHz": 4.43}, "Au3": {"Vzz_1e21_V_per_m2": 8.63, "asymmetry": 0.96, "Vzz_axis": "at 37° to its shortest bond (to Ba)", "isotope": "197Au", "quadrupole_coupling_size_MHz": 114, "highest_NQR_line_MHz": 65.2}, "Au4": {"Vzz_1e21_V_per_m2": -6.06, "asymmetry": 0.62, "Vzz_axis": "at 89° to its shortest bond (to Ba)", "isotope": "197Au", "quadrupole_coupling_size_MHz": 80.1, "highest_NQR_line_MHz": 42.6}}}, "structure": {"cell": {"a": 16.105, "b": 9.212, "c": 15.173, "beta": 90.34}, "sites": [["Ba", "2a", 0, 0, 0], ["Ba", "2a", 0.0025, 0, 0.5036], ["Ba", "2a", 0.1548, 0, 0.7832], ["Ba", "2a", 0.3139, 0, 0.2777], ["Ba", "2a", 0.4803, 0, 0.5179], ["Ba", "2a", 0.5005, 0, 0.0072], ["Ba", "2a", 0.65, 0, 0.7812], ["Ba", "2a", 0.8288, 0, 0.2655], ["Ba", "4b", 0.0812, 0.2389, 0.278], ["Ba", "4b", 0.2273, 0.2594, 0.0099], ["Ba", "4b", 0.2405, 0.2306, 0.5138], ["Ba", "4b", 0.4199, 0.2499, 0.7764], ["Rh", "2a", 0.1598, 0, 0.3938], ["Rh", "4b", 0.0751, 0.2512, 0.8922], ["Au", "2a", 0.3251, 0, 0.655], ["Au", "2a", 0.6568, 0, 0.1512], ["Au", "2a", 0.8246, 0, 0.8909], ["Au", "4b", 0.4076, 0.2501, 0.3907]], "relaxed_in": "r²SCAN", "starting_structure": "a calculated one from the Alexandria database"}, "ground_state": {"method": "r²SCAN", "program": "dft", "energy_above_hull_meV_per_atom": 7, "magnetic_order": "none", "kind_of_order_is_decided_in_this_method": false}, "notes_on_the_results": {"notes": ["At Au2, a coarser mesh of k-points changes the gradient by 17%.", "By Löwdin's projections in the DFT code, Au1's d orbitals hold 9.71 electrons, and dxy + dx²−y² − (dxz + dyz)/2 − dz² is +0.01, with z along the axis of Vzz; Au3's d orbitals hold 9.71 electrons, and dxy + dx²−y² − (dxz + dyz)/2 − dz² is +0.01, with z along the axis of Vzz; Au4's d orbitals hold 9.69 electrons, and dxy + dx²−y² − (dxz + dyz)/2 − dz² is −0.01, with z along the axis of Vzz. These counts move charge from anions to cations, so they compare only between sites with like neighbours, and to about 0.03 electron. A positive imbalance makes Vzz more positive, but uneven p orbitals, which aren't counted, often outweigh it.", "The gradient at Au1, Au2, Au3 and Au4 is less sure than the known error says. Those of linear gold(I) were 11 to 38% too small, and those of square-planar gold(III) up to 1.9 mm/s off, most of all where the measured one is near zero.", "At Ba1, Ba2, Ba3, Ba4, Ba5, Ba6, Ba7, Ba8, Ba9, Ba10, Ba11, Ba12, Rh1 and Rh2, a coarser mesh of k-points may change the gradient by up to a quarter, or by 0.04 × 10²¹ V/m² where it is small.", "Where the asymmetry is near 1, Vzz's sign and axis say little."]}, "run_times": {"this_property": ["r²SCAN single point with electric field gradients (24 atoms, 180 k-points): 70 s on 16 vCPUs (AMD EPYC).", "r²SCAN single point with electric field gradients on a coarser k-mesh as a check (24 atoms, 96 k-points): 2.6 min on 16 vCPUs (Intel Xeon).", "r²SCAN single point (24 atoms, 96 k-points): 4.9 min on 16 vCPUs (Intel Xeon).", "Together these used 2.3 vCPU-hours."]}}